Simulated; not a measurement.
{"formula": "Sc2Nb", "space_group": "C2/m", "property": "electric field gradients and quadrupole couplings", "method": {"name": "r²SCAN", "program": "dft", "known_error": "In our tests on 74 crystals, 83 quadrupole couplings of various elements lay typically 10% from the measured ones, and within 25% four times in five, though small ones can be far off."}, "notes": ["The gradients are for atoms at rest. Vzz is the tensor's principal value of largest size. A coupling is the size of eQVzz/h, for the isotope's tabulated quadrupole moment Q (Stone, IAEA, INDC(NDS)-0833, 2021). A site's number counts its element's sites in the structure's order."], "caution": "Some of these results are doubtful; see the notes after them.", "structure": {"cell": {"a": 11.665, "b": 3.088, "c": 8.626, "beta": 122.25}, "sites": [["Sc", "4i", 0.1153, 0, 0.3412], ["Sc", "4i", 0.3555, 0, 0.9766], ["Nb", "4i", 0.3832, 0, 0.3397]], "relaxed_in": "r²SCAN", "starting_structure": "a calculated one from the Open Quantum Materials Database"}, "values": {"sites": {"Sc1": {"Vzz_1e21_V_per_m2": -1.16, "asymmetry": 0.51, "isotope": "45Sc", "quadrupole_coupling_size_MHz": 6.15, "highest_NQR_line_MHz": 1.28}, "Sc2": {"Vzz_1e21_V_per_m2": -1.42, "asymmetry": 0.84, "isotope": "45Sc", "quadrupole_coupling_size_MHz": 7.55, "highest_NQR_line_MHz": 1.5}, "Nb": {"Vzz_1e21_V_per_m2": -5.75, "asymmetry": 0.66, "Vzz_axis": "along b", "isotope": "93Nb", "quadrupole_coupling_size_MHz": 44.5, "highest_NQR_line_MHz": 7.15}}}, "ground_state": {"method": "r²SCAN", "program": "dft", "energy_above_hull_meV_per_atom": 80, "magnetic_order": "none"}, "notes_on_the_results": {"notes": ["By Löwdin's projections, Nb's d orbitals hold 4.58 electrons, and dxy + dx²−y² − (dxz + dyz)/2 − dz² is +0.16, with z along the axis of Vzz. These counts move charge from anions to cations, so they compare only between sites with like neighbours, and to about 0.03 electron. A positive imbalance makes Vzz more positive, but uneven p orbitals, which aren't counted, often outweigh it.", "At Sc1 and Sc2, a coarser mesh of k-points may change the gradient by up to a quarter, or by 0.04 × 10²¹ V/m² where it is small.", "Where the asymmetry is near 1, Vzz's sign and axis say little."]}, "run_times": {"this_property": ["r²SCAN single point with electric field gradients, 2 runs (6 atoms): 13 s (1,701 k-points) and 29 s (3,024 k-points) on 16 vCPUs (AMD EPYC).", "r²SCAN single point (6 atoms, 735 k-points): 28 s on 4 vCPUs (AMD EPYC).", "Together these used 13 vCPU-minutes."]}}